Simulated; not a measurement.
{"formula": "Ac2AgUS6", "space_group": "R3", "property": "band gap", "method": {"name": "HSE06, without phonons or spin–orbit coupling", "program": "dft", "known_error": "We have no test on such magnets, and in our tests on four magnetic dioxides of actinides HSE06 missed the measured gap by 0.3 eV on average."}, "notes": ["Whether the gap is direct is judged in the zone of the magnetic cell, which is twice as large as the crystal's primitive cell and folds its bands.", "Spin–orbit coupling, which is left out, splits a partly filled f shell, and may change this gap markedly.", "The remaining notes are on the crystal's structure and ground state.", "A partly filled 5f shell has several states in r²SCAN, and a calculation can end in one that is up to 0.1 eV per atom above the lowest, with another gap and another ranking of the magnetic orders.", "The ground state's moments on uranium are the spins alone, without the orbital moments that spin–orbit coupling brings. The real moments on uranium, and their order, may be quite different, or they may vanish.", "r²SCAN puts the filled 5f levels of uranium too high and the empty ones too low, so the real gap may be much wider than r²SCAN's.", "r²SCAN+rVV10 can choose the wrong magnetic order, or give one to a crystal that really has none."], "structure": {"cell": {"a": 7.261, "c": 16.962}, "sites": [["Ag", "3a", 0, 0, 0], ["Ac", "3a", 0, 0, 0.2314], ["Ac", "3a", 0, 0, 0.7456], ["U", "3a", 0, 0, 0.5127], ["S", "9b", 0.0058, 0.4059, 0.7686], ["S", "9b", 0.0254, 0.6167, 0.2714]], "relaxed_in": "r²SCAN+rVV10", "starting_structure": "a calculated one from the Alexandria database"}, "values": {"band_gap_eV": 2.35, "gap_type": "direct", "least_direct_gap_eV": 2.35, "band_gap_with_spin_orbit_eV": null}, "ground_state": {"method": "r²SCAN+rVV10", "program": "dft", "energy_above_hull_meV_per_atom": 88, "band_gap_eV": 1.36, "band_gap_with_spin_orbit_eV": 1.18, "magnetic_order": "antiferromagnetic"}, "notes_on_the_results": {"notes": ["HSE06 with spin–orbit coupling isn't set up here for magnets. The change that the coupling makes in r²SCAN+rVV10 would leave a gap of 2.17 eV, but what it does to this partly filled shell there needn't hold in HSE06."]}, "run_times": {"this_property": ["HSE06 single point with band energies, 2 runs (20 atoms, 16 k-points, bands at 3 k-points, spin-polarised): 9.4 to 9.6 min each on 32 vCPUs (Intel Xeon).", "PBEsol+U single point, 2 runs (20 atoms, 4 k-points, spin-polarised): 14 to 17 s each on 4 vCPUs (Intel Xeon).", "PBEsol+U search for the lowest filling of the orbitals (20 atoms, 4 k-points, spin-polarised, light settings): 21 s on 4 vCPUs (Intel Xeon).", "Together these used 10 vCPU-hours."]}}